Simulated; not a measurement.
{"material": "amorphous SiO₂/largely crystalline HfO₂ with an oxide layer of 75% Sn and 25% Al", "family": "dipole layers between amorphous silica and largely crystalline hafnia", "design": {"dopant": "Sn", "codopant": "Al", "share": 25}, "added_cations_1e14_per_cm2": {"Al": 1.81, "Sn": 5.44}, "method": "Learned potentials made this structure. NEP89 quenched the two films, and PET-MAD relaxed them, and then, with every mass set to 25 u, melted the middle of the stack at 5000 K, held it at 3200 K for 4.5 ps, cooled it to 1400 K in 9 ps and then to 100 K, and relaxed it. r²SCAN at 500 eV (PAW, Γ point, dipole correction) then relaxed it for up to 12 steps, towards 0.12 eV/Å. Atoms tagged 0 stayed where the potentials put them, and those tagged 2 moved as one body. The undoped stacks' and crystalline oxides' values were calculated beforehand in the DFT code, with the same PAW files. A threshold shift is the vacuum step of a blank, which is the same stack with a layer of HfO₂, less this stack's.", "check_against_measurements": "This method missed its check: for six elements, differences between mean shifts were 0.32 V off, where 0.25 was allowed and predicting no change gives 0.44. That supports a large change's direction, and not its size. The other quantities are unchecked. Measured with Al alone, in other stacks: +40 mV for each 10¹⁴/cm² (Suarez-Segovia et al., IEEE Electron Device Letters), and +0.12 V for 0.56 nm of its oxide (Zheng et al., IEEE Transactions on Electron Devices, 2022). No measured shift was compared for Sn.", "limits": "There is no silicon channel, gate metal or fixed charge, and the layer was put at the interface by hand. The potentials have no explicit long-range electrostatics. PET-MAD's energies favour large dipoles more than r²SCAN's do, so it probably exaggerates differences between layers. The slab's free faces can set its gap. The melt's height is fixed by an assumed volume for each oxide, which the added thickness mostly repeats.", "note": "This is one small glass. Its step scatters from glass to glass by 0.6 to 1.2 V, depending on the layer, so only the mean of many is a prediction. A state's shares are as the DFT code divides it among the atoms, and another division would give other shares.", "zero_of_the_shifts": "The blank only adds HfO₂ to HfO₂, which should shift nothing, yet its vacuum step lies 0.26 ± 0.05 V from that of the stack with no layer, for an unknown cause. So the zero of these shifts is unsure by about that much, and those from the blank were mostly more negative than the measured ones.", "threshold_shift_of_all_cells_V": {"mean": 0.015, "standard_error": 0.067, "cells": 117, "mean_from_the_stack_with_no_layer": 0.282}, "r2SCAN": {"vacuum_step_hafnia_less_silica_eV": -1.681, "slab_gap_eV": 3.076, "highest_filled_state_shares": {"Si": 0.01, "O": 0.95, "Hf": 0.01, "Sn": 0.02, "Al": 0.0}, "lowest_empty_state_shares": {"Si": 0.02, "O": 0.58, "Hf": 0.05, "Sn": 0.33, "Al": 0.02}, "threshold_shift_V": -0.411, "largest_force_left_eV_per_angstrom": 0.111, "dopants": {"Al": {"effective_coordination_number": 3.83, "oxygen_bond_angstrom": 1.787, "share_of_its_oxygens_on_Si": 0.12, "share_of_its_oxygens_on_Hf": 0.62}, "Sn": {"effective_coordination_number": 4.78, "oxygen_bond_angstrom": 2.021, "share_of_its_oxygens_on_Si": 0.27, "share_of_its_oxygens_on_Hf": 0.65}}, "Si_O_Si_bridges": 44, "oxygens_on_one_Si": 8, "O_O_bonds": 0}, "structure_from_the_learned_potentials": {"cell_angstrom": [10.5, 10.5, 29.0], "elements": "Si O Si Si Si O O O O Si O O Si O O O O O Si O O Si O O Si Si O Si O Si O O O O Si O O Si O Si O O O Si Si O Si Si Si O Si O O O Si O O O O O O O O Si O O O O O Si O O O Hf Hf Hf Hf Hf Hf O Hf O Hf O O O O O Hf Hf O O O O Hf O O O Hf O O O O O Hf O O O O Hf Hf Hf Hf O O O O O O O O Hf O Hf O O O Hf O O O O Hf O O O O Hf O Hf O O Hf O Sn O Al Al O Sn Sn O Sn O Sn O O O O O O O O O Sn O O", "tags": "11110110001110111110001100100110001001000111100100111100011001000011011112122121111121212221122221111212121121221211221111211221112211222222122211111111111111111111111", "positions_angstrom": [[7.947, 6.767, 12.13], [9.479, 0.235, 13.634], [9.169, 9.409, 12.651], [2.722, 7.972, 9.278], [8.864, 7.868, 6.302], [8.472, 1.225, 16.275], [10.226, 2.407, 11.986], [5.533, 2.681, 6.64], [7.373, 4.471, 6.0], [2.384, 2.802, 8.855], [2.748, 9.526, 12.721], [9.364, 4.185, 10.235], [5.208, 5.385, 11.709], [10.433, 10.126, 8.53], [5.676, 0.376, 10.4], [8.376, 0.874, 9.679], [8.704, 7.388, 10.787], [3.32, 1.638, 9.64], [7.865, 7.508, 9.356], [9.747, 3.645, 5.351], [7.304, 3.575, 8.444], [9.928, 2.061, 5.731], [5.781, 4.1, 12.465], [2.071, 7.816, 10.746], [4.35, 5.27, 8.759], [6.373, 3.944, 7.15], [3.504, 9.419, 9.395], [0.784, 9.171, 7.518], [3.167, 4.187, 8.64], [2.178, 5.458, 12.822], [5.104, 1.367, 16.508], [6.188, 0.344, 5.621], [8.029, 0.079, 7.466], [1.421, 7.861, 8.204], [0.204, 3.617, 10.992], [2.064, 2.247, 7.392], [4.922, 0.519, 7.973], [7.233, 10.327, 10.314], [10.311, 8.581, 6.381], [8.949, 4.845, 6.132], [3.718, 6.763, 8.839], [6.316, 6.645, 11.851], [3.137, 10.128, 15.299], [8.454, 4.606, 8.975], [4.32, 0.355, 9.436], [1.906, 10.106, 6.835], [2.13, 1.106, 6.258], [9.573, 1.908, 13.398], [5.07, 1.144, 6.473], [5.334, 5.141, 7.491], [3.945, 9.844, 13.805], [3.676, 5.698, 12.192], [6.996, 8.857, 9.626], [7.53, 5.918, 9.263], [7.746, 10.481, 5.86], [3.649, 1.097, 5.675], [9.071, 6.394, 5.627], [5.121, 5.016, 10.136], [6.429, 3.194, 15.236], [9.815, 1.931, 7.36], [0.899, 1.515, 5.26], [5.067, 0.498, 13.769], [9.45, 4.824, 7.689], [9.256, 0.728, 8.299], [8.181, 7.773, 7.787], [7.981, 8.925, 5.421], [1.128, 4.728, 11.757], [7.981, 10.041, 11.732], [8.751, 1.072, 5.143], [1.652, 8.37, 12.21], [8.363, 8.016, 13.225], [1.082, 2.977, 9.78], [2.158, 2.355, 16.258], [7.03, 9.087, 23.428], [8.632, 2.08, 18.301], [8.78, 6.503, 22.329], [5.277, 1.251, 22.326], [3.651, 4.71, 19.794], [5.278, 6.5, 22.33], [0.029, 8.761, 15.049], [7.153, 4.767, 19.708], [8.789, 8.933, 20.08], [6.98, 10.009, 19.795], [5.434, 3.676, 20.017], [1.776, 10.382, 23.797], [8.989, 3.679, 19.615], [0.033, 5.094, 21.849], [1.782, 6.218, 20.198], [0.029, 9.089, 23.428], [1.778, 6.501, 22.333], [0.025, 10.343, 21.844], [1.781, 0.98, 20.186], [1.752, 3.731, 19.939], [3.526, 10.338, 21.842], [0.029, 3.837, 23.43], [7.03, 2.364, 22.038], [1.776, 2.688, 23.854], [5.312, 6.167, 20.237], [8.696, 7.549, 18.548], [3.044, 0.685, 18.003], [8.853, 6.178, 20.172], [8.78, 7.938, 23.856], [0.018, 1.238, 18.273], [5.278, 10.379, 23.799], [5.359, 7.417, 18.611], [0.03, 7.62, 22.038], [7.049, 3.414, 18.073], [5.076, 0.962, 20.054], [8.776, 10.38, 23.803], [3.437, 10.107, 19.678], [8.78, 1.252, 22.328], [3.529, 9.087, 23.427], [10.444, 10.228, 19.684], [1.778, 7.941, 23.857], [5.165, 8.93, 19.993], [8.72, 7.505, 16.379], [7.03, 10.337, 21.843], [3.528, 7.613, 22.041], [6.985, 0.9, 18.378], [7.068, 6.201, 18.327], [3.592, 8.638, 17.994], [6.582, 1.291, 15.034], [0.028, 2.371, 22.035], [1.764, 2.336, 18.442], [0.063, 6.553, 18.224], [7.029, 7.614, 22.039], [8.775, 5.129, 23.8], [1.944, 7.339, 18.524], [8.754, 0.995, 20.137], [9.89, 9.277, 17.866], [5.278, 2.687, 23.852], [3.525, 5.086, 21.847], [0.096, 4.929, 19.604], [3.599, 6.122, 18.339], [7.026, 5.088, 21.844], [3.528, 2.364, 22.039], [5.276, 5.129, 23.802], [3.527, 3.836, 23.43], [8.78, 2.688, 23.856], [1.776, 1.253, 22.325], [7.984, 2.303, 13.478], [5.279, 7.938, 23.853], [7.029, 3.835, 23.428], [1.778, 5.13, 23.809], [9.253, 9.882, 16.014], [1.638, 8.962, 19.678], [3.367, 1.087, 16.312], [0.02, 7.134, 15.786], [10.366, 5.486, 15.352], [0.975, 3.888, 15.551], [7.215, 4.262, 13.783], [2.274, 4.579, 14.168], [3.562, 8.142, 15.95], [1.655, 7.017, 13.138], [6.976, 7.67, 15.303], [0.148, 9.011, 12.106], [1.832, 7.295, 16.395], [5.347, 7.45, 16.511], [6.614, 5.969, 14.584], [8.512, 5.353, 12.666], [10.411, 2.523, 14.6], [6.991, 8.688, 18.257], [3.663, 3.24, 18.32], [4.565, 8.373, 14.206], [5.411, 2.258, 18.437], [7.312, 9.633, 15.296], [0.498, 3.839, 17.668]]}, "structure_after_r2SCAN": {"cell_angstrom": [10.5, 10.5, 29.0], "elements": "Si O Si Si Si O O O O Si O O Si O O O O O Si O O Si O O Si Si O Si O Si O O O O Si O O Si O Si O O O Si Si O Si Si Si O Si O O O Si O O O O O O O O Si O O O O O Si O O O Hf Hf Hf Hf Hf Hf O Hf O Hf O O O O O Hf Hf O O O O Hf O O O Hf O O O O O Hf O O O O Hf Hf Hf Hf O O O O O O O O Hf O Hf O O O Hf O O O O Hf O O O O Hf O Hf O O Hf O Sn O Al Al O Sn Sn O Sn O Sn O O O O O O O O O Sn O O", "tags": "11110110001110111110001100100110001001000111100100111100011001000011011112122121111121212221122221111212121121221211221111211221112211222222122211111111111111111111111", "positions_angstrom": [[7.86, 6.797, 12.108], [9.382, 0.275, 13.595], [9.087, 9.426, 12.635], [2.716, 7.97, 9.266], [8.864, 7.868, 6.302], [8.267, 1.238, 16.191], [10.159, 2.422, 11.956], [5.533, 2.681, 6.64], [7.373, 4.471, 6.0], [2.384, 2.802, 8.855], [2.615, 9.592, 12.624], [9.344, 4.212, 10.227], [5.137, 5.407, 11.704], [10.433, 10.126, 8.53], [5.646, 0.391, 10.395], [8.367, 0.872, 9.674], [8.644, 7.405, 10.78], [3.299, 1.633, 9.638], [7.827, 7.519, 9.341], [9.747, 3.645, 5.351], [7.304, 3.575, 8.444], [9.928, 2.061, 5.731], [5.69, 4.125, 12.475], [2.016, 7.817, 10.715], [4.35, 5.27, 8.759], [6.373, 3.944, 7.15], [3.495, 9.416, 9.393], [0.784, 9.171, 7.518], [3.167, 4.187, 8.64], [2.104, 5.505, 12.806], [4.896, 1.43, 16.389], [6.188, 0.344, 5.621], [8.029, 0.079, 7.466], [1.421, 7.861, 8.204], [0.174, 3.629, 10.975], [2.064, 2.247, 7.392], [4.922, 0.519, 7.973], [7.196, 10.341, 10.287], [10.311, 8.581, 6.381], [8.949, 4.845, 6.132], [3.718, 6.763, 8.839], [6.233, 6.68, 11.818], [2.957, 10.159, 15.2], [8.441, 4.622, 8.965], [4.3, 0.355, 9.426], [1.906, 10.106, 6.835], [2.13, 1.106, 6.258], [9.423, 1.944, 13.332], [5.07, 1.144, 6.473], [5.334, 5.141, 7.491], [3.79, 9.896, 13.719], [3.6, 5.724, 12.173], [6.957, 8.872, 9.595], [7.504, 5.926, 9.245], [7.746, 10.481, 5.86], [3.649, 1.097, 5.675], [9.071, 6.394, 5.627], [5.1, 5.009, 10.142], [6.38, 3.23, 15.221], [9.815, 1.931, 7.36], [0.899, 1.515, 5.26], [4.898, 0.554, 13.688], [9.45, 4.824, 7.689], [9.256, 0.728, 8.299], [8.181, 7.773, 7.787], [7.981, 8.925, 5.421], [1.066, 4.753, 11.757], [7.901, 10.051, 11.719], [8.751, 1.072, 5.143], [1.558, 8.399, 12.147], [8.261, 8.042, 13.2], [1.08, 2.99, 9.785], [1.94, 2.37, 16.15], [6.786, 9.051, 23.315], [8.392, 2.075, 18.203], [8.536, 6.467, 22.216], [5.034, 1.216, 22.214], [3.404, 4.712, 19.683], [5.034, 6.465, 22.217], [-0.168, 8.799, 14.973], [6.917, 4.763, 19.597], [8.557, 8.916, 19.969], [6.749, 9.992, 19.68], [5.188, 3.668, 19.918], [1.533, 10.346, 23.684], [8.77, 3.68, 19.474], [-0.211, 5.059, 21.737], [1.554, 6.204, 20.076], [-0.215, 9.054, 23.316], [1.534, 6.466, 22.22], [-0.218, 10.308, 21.732], [1.552, 0.962, 20.07], [1.512, 3.712, 19.846], [3.283, 10.303, 21.73], [-0.215, 3.802, 23.318], [6.786, 2.328, 21.926], [1.532, 2.652, 23.741], [5.072, 6.151, 20.121], [8.458, 7.543, 18.44], [2.835, 0.697, 17.886], [8.616, 6.161, 20.057], [8.536, 7.903, 23.743], [-0.213, 1.262, 18.176], [5.034, 10.344, 23.686], [5.122, 7.41, 18.504], [-0.214, 7.584, 21.926], [6.805, 3.41, 17.996], [4.832, 0.951, 19.941], [8.533, 10.345, 23.69], [3.201, 10.1, 19.562], [8.536, 1.216, 22.215], [3.285, 9.052, 23.314], [10.216, 10.228, 19.577], [1.535, 7.906, 23.744], [4.925, 8.918, 19.881], [8.498, 7.534, 16.272], [6.787, 10.302, 21.73], [3.284, 7.578, 21.928], [6.736, 0.89, 18.269], [6.829, 6.2, 18.217], [3.356, 8.649, 17.879], [6.412, 1.33, 14.94], [-0.216, 2.336, 21.923], [1.537, 2.339, 18.33], [-0.17, 6.577, 18.105], [6.786, 7.578, 21.927], [8.532, 5.094, 23.687], [1.708, 7.341, 18.411], [8.509, 0.976, 20.022], [9.655, 9.297, 17.767], [5.035, 2.652, 23.74], [3.281, 5.051, 21.734], [-0.128, 4.927, 19.484], [3.364, 6.127, 18.226], [6.782, 5.052, 21.732], [3.284, 2.329, 21.926], [5.033, 5.093, 23.69], [3.283, 3.8, 23.317], [8.536, 2.653, 23.743], [1.532, 1.218, 22.212], [7.828, 2.306, 13.368], [5.035, 7.903, 23.74], [6.785, 3.8, 23.315], [1.535, 5.095, 23.697], [9.048, 9.907, 15.928], [1.398, 8.956, 19.56], [3.164, 1.126, 16.205], [-0.204, 7.162, 15.688], [10.143, 5.513, 15.255], [0.797, 3.95, 15.467], [7.14, 4.3, 13.768], [2.165, 4.668, 14.186], [3.34, 8.174, 15.841], [1.586, 7.07, 13.109], [6.748, 7.713, 15.219], [0.052, 9.025, 12.059], [1.609, 7.322, 16.279], [5.113, 7.474, 16.407], [6.431, 6.006, 14.5], [8.421, 5.387, 12.652], [10.172, 2.615, 14.565], [6.755, 8.684, 18.141], [3.435, 3.249, 18.217], [4.394, 8.419, 14.126], [5.175, 2.259, 18.342], [7.11, 9.674, 15.194], [0.345, 3.902, 17.564]]}, "run_times": ["melt and quench of 2 cells with the learned potential PET-MAD, 64 runs (167 atoms): 3,048 to 6,376 s each on 4 vCPUs (AMD EPYC, Intel Xeon).", "r²SCAN relaxation, 128 runs (167 atoms): 121 to 1,069 s each on 16 vCPUs (AMD EPYC, Intel Xeon).", "HSE06 single point, 2 runs (167 atoms): 649 to 962 s each on 16 vCPUs (Intel Xeon)."]}